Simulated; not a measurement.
{"formula": "Mg3MnN4", "space_group": "Pmn2_1", "property": "plasma frequency and Fermi velocity", "method": {"name": "r²SCAN", "program": "The DFT code and BoltzTraP2 26.3.1", "known_error": "In our tests on 28 metals, its plasma frequencies missed the measured ones by 13% in the median and were mostly too high, most of all in the magnets Fe and FeSn, at 1.7 and 2.6 times the measured."}, "notes": ["BoltzTraP2 interpolated the bands from 462 irreducible k-points. The sums over the Fermi surface are at 300 K, without spin–orbit coupling. The plasma frequency is Drude's, unscreened. All electrons are taken to have one mean free path λ, which isn't calculated. Correlations that make electrons heavier are left out.", "These are the figures of the magnetic order that is given, and can change much with that order.", "The remaining notes are on the crystal's structure and ground state.", "r²SCAN can give a metal moments that are too large, or that the real one lacks, and can choose the wrong order."], "caution": "The crystal's structure or ground state is in some doubt; see the notes after the results.", "values": {"plasma_frequency_eV": 0.81, "rms_fermi_velocity_1e5_m_per_s": 0.87, "resistivity_times_mean_free_path_1e-16_ohm_m2": 74.1, "lowest_plasma_frequency_eV": 0.7, "highest_plasma_frequency_eV": 0.9, "resistivity_times_mean_free_path_along_best_axis_1e-16_ohm_m2": 59.0, "resistivity_times_mean_free_path_along_worst_axis_1e-16_ohm_m2": 96.1, "spin_polarisation_of_current_percent": 100}, "structure": {"cell": {"a": 6.526, "b": 5.679, "c": 5.161}, "sites": [["Mg", "2a", 0, 0.1509, 0], ["Mg", "4b", 0.2468, 0.3283, 0.4987], ["Mn", "2a", 0, 0.825, 0.4902], ["N", "2a", 0, 0.1156, 0.593], ["N", "2a", 0, 0.8205, 0.1586], ["N", "4b", 0.2215, 0.6819, 0.5949]], "relaxed_in": "r²SCAN", "starting_structure": "a calculated one from the Alexandria database"}, "ground_state": {"method": "r²SCAN", "program": "dft", "energy_above_hull_meV_per_atom": 137, "magnetic_order": "ferromagnetic"}, "notes_on_the_results": {"notes": ["The plasma frequency is 0.90 eV along c, 0.80 along a and 0.70 along b, with a root mean square of 0.81.", "The resistivity times λ is 59.0 × 10⁻¹⁶ Ω m² along c, 76.1 along a and 96.1 along b, with a harmonic mean of 74.1.", "The mean plasma frequency is 0.81 eV for the majority spin and 0.00 eV for the minority spin, which add in squares. In these sums the two spins have 0.39 and 0.00 states per eV and atom. With one relaxation time, the current's spin polarisation is 100%, in favour of the majority spin.", "The remaining notes are on the crystal's structure and ground state.", "Without a U, r²SCAN may turn an insulating nitride with moments into a metal: in our tests HSE06 opened a gap of over 0.3 eV in 12 of 40 such metals."]}, "run_times": {"this_property": ["r²SCAN single point with band energies, 5 runs (16 atoms, 512 k-points, spin-polarised): from 37 s (bands at 84 k-points) to 67 s (bands at 320 k-points) on 16 vCPUs (AMD EPYC), summing to 4.4 min.", "BoltzTraP2, band interpolation and Boltzmann transport, 3 runs (16 atoms, 4 bands): from 4 s (180 irreducible k-points) to 6 s (462 irreducible k-points) on 4 vCPUs (AMD EPYC), summing to 15 s.", "Together these used 71 vCPU-minutes."]}}